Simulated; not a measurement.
{"about": "The threshold displacement energy is the least kinetic energy that one atom of a crystal has to be given for a defect to be left behind. It decides which ions and electrons damage the crystal in plasma etching, ion implantation and electron microscopy, and it depends strongly on the direction of the kick.", "case": "N, bonded to 4 Al, in AlN (wurtzite structure), kicked in one direction (random direction 1, along [0.11 0.08 −0.19 −1], 10° from pointing at a bonded neighbour)", "series": ["Displacing N, bonded to 4 Al, in AlN (wurtzite structure), as the kick's direction (indexed in hexagonal axes) changes", "Displacing an atom X, bonded to 4 A, in crystals AX of the wurtzite structure, with the kick's direction fixed (random direction 1, along [0.11 0.08 −0.19 −1], 10° from pointing at a bonded neighbour), as the crystal changes"], "method": "Born–Oppenheimer molecular dynamics in r²SCAN, in VASP (plane waves to 400 eV, the PAW files Al_GW, N_GW_new, the Γ point alone, no spin, and Gaussian smearing of 0.1 eV), in a cell of 192 atoms at the lattice constants of r²SCAN. One atom of the relaxed crystal is given the kick, and our own velocity Verlet integrator moves the atoms on VASP's forces. Friction on the half of the atoms that lie farthest from the kick stands in for the rest of the crystal. A trajectory ends once every atom is back on a site of its own element, though not necessarily its first one, or once the damage has stopped changing. What is left is then relaxed, and counts as damage if an atom is still out of place and the cell lies over 0.5 eV above the perfect one. The kick is raised in strides of 20%, or more while no atom gets far, and the first stride that leaves damage is halved. Where an atom first went over 1.8 bonds and came back, at under two thirds of the threshold, the kicks 9.5% on either side are tried too.", "limits": "The nuclei are classical and start at rest, with no thermal or zero-point motion, which would blur the threshold. The electrons stay in their lowest state without spin, so excited states and doping play no part. The cell as a whole is neutral, though a vacancy and an interstitial in it can take opposite charges. Damage counts as lasting if it's still there at the end, however small the barrier to its healing, so much of it may not survive at room temperature. A stronger kick doesn't always leave more damage, and a narrow window of damage can be missed between the kicks that were tried, or below them.", "tests_of_the_method": "The cell's size, the friction and the rules for ending a trajectory were tested without DFT, on 180 thresholds in eight classical models of Si, diamond, SiC, GaN, CdTe, quartz and MgO, against longer runs in cells of about 4,000 atoms with no friction, and with the damage relaxed in both. Of the thresholds for any damage, 60% were the same and 86% within 20%, but 8% differed by over a factor of 1.5, and those for a vacancy and an interstitial did about as well. In the same models a search in steps of 9.5% found a lower window of damage in a tenth of the cases, a median 30% lower. The PAW files' errors at short range are from two free atoms' energy in r²SCAN, in VASP at 400 eV, less that with all electrons, in PySCF. Of 24 relaxed vacancy–interstitial pairs that were drawn at random (in Al2O3, AlN, GaAs, Ge, MgO, Si3N4, SiC, SiGe, SiO2), and run for 0.5 ps at about 250 K, 24 lasted. ", "lab_check": "In tetrahedral semiconductors this method passed its check against measurements. It sets r²SCAN's least threshold for a vacancy and an interstitial, over 10 to 16 directions, against one study's least threshold for each atom, as measured by irradiation with electrons: Si in Si, 10.4 against 12.9 eV (−19%, Loferski and Rappaport, Phys. Rev. 111, 432 (1958)); Ge in Ge, 9.52 against 14.5 eV (−34%, Loferski and Rappaport, Phys. Rev. 111, 432 (1958)); C in diamond, 31.1 against 35 eV (−11%, Phys. Rev. B 14, 3690 (1976)); C in SiC (3C), 18 against 21 eV (−14%, Limoge, C. R. Physique 9, 370 (2008)); As in GaAs, 10.4 against 10 eV (+4%, Barry et al., IEEE Trans. Nucl. Sci. 37, 1726 (1990)); P in InP, 10.4 against 8 eV (+30%, Massarani and Bourgoin, Phys. Rev. B 34, 2470 (1986)); Ga in GaN, 23.7 against 19 eV (+25%, IEEE Trans. Nucl. Sci. (2002)). The median error is 19%, against a pass mark of 25%. Of the 13 pairs whose measured values differ by a factor of 1.5 or more, 11 are in the right order, against a mark of 80%, and the error in their log ratios is 32% of those ratios' size, against a mark of 50%. Our rule for an empty site was changed after InP's first results had been seen. That is 7 of the 14 atoms that were planned, and the rest were left out for their cost and their little use in chips. Indium in InP wasn't among them, as its two measurements disagree (3 to 4 eV, and 6.7), but our 10.4 eV is at least 55% over both, and with 6.7 the pairs' order would just miss its mark. Our damage may be among any element and has to last only a picosecond or less, whereas a measurement is put down to one element, and sees only defects that last far longer.", "crystal_in_r²SCAN": {"name": "AlN (wurtzite structure)", "axes_in_which_directions_are_indexed_Å": {"a": [3.103, 0.0, 0.0], "b": [-1.552, 2.687, 0.0], "c": [0.0, 0.0, 4.976]}, "volume_per_atom_Å³": 10.37, "masses_Da": {"Al": 26.98, "N": 14.01}, "shortest_distance_between_the_supercell's_images_Å": 13.6, "the_struck_atom's_bonds_Å": {"Al": [1.89, 1.89, 1.89, 1.9]}, "the_struck_atom's_Bader_charge": -2.4, "mean_Bader_charges": {"Al": 2.4, "N": -2.4}}, "direction": {"name": "random direction 1, along [0.11 0.08 −0.19 −1], 10° from pointing at a bonded neighbour", "unit_vector": [0.1, 0.144, -0.985], "atoms_near_its_line": [{"element": "Al", "ahead_Å": 1.87, "aside_Å": 0.33}, {"element": "N", "ahead_Å": 2.48, "aside_Å": 1.81}, {"element": "N", "ahead_Å": 2.71, "aside_Å": 1.44}, {"element": "Al", "ahead_Å": 4.58, "aside_Å": 1.23}, {"element": "N", "ahead_Å": 4.9, "aside_Å": 0.87}]}, "threshold_displacement_energy_in_r²SCAN": {"for_any_lasting_damage": {"eV": 49.1, "between_eV": [46.9, 51.4]}, "for_a_vacancy_and_an_interstitial": {"eV": 49.1, "between_eV": [46.9, 51.4]}, "about": "Each is the middle of the two kicks that it lies between. The second needs an empty site: one that is left over when as many sites as possible are each given an atom of their own, within 0.8 of their shortest bond, or 0.65 for an atom of another element that has a nearer site. The second is usually sought up to three times the first, or 153 eV. The first also counts switched bonds and swapped atoms, if they cost over 0.5 eV. Either counts damage among any of the crystal's elements, and not only the struck one."}, "kicks_tried_in_r²SCAN": [{"kick_eV": 11.9, "outcome": "no damage: the crystal healed", "farthest_move_of_the_struck_atom_Å": 0.98, "most_kinetic_energy_of_another_atom_eV": 6.0, "fs": 84, "steps": 39, "drift_in_energy_as_percent_of_the_kick": 2.7}, {"kick_eV": 14.3, "outcome": "no damage: the crystal healed", "farthest_move_of_the_struck_atom_Å": 1.03, "most_kinetic_energy_of_another_atom_eV": 7.4, "fs": 81, "steps": 41, "drift_in_energy_as_percent_of_the_kick": 2.1}, {"kick_eV": 17.2, "outcome": "no damage: the crystal healed", "farthest_move_of_the_struck_atom_Å": 1.07, "most_kinetic_energy_of_another_atom_eV": 9.3, "fs": 81, "steps": 44, "drift_in_energy_as_percent_of_the_kick": 1.8}, {"kick_eV": 20.6, "outcome": "no damage: the crystal healed", "farthest_move_of_the_struck_atom_Å": 1.13, "most_kinetic_energy_of_another_atom_eV": 11.4, "fs": 82, "steps": 47, "drift_in_energy_as_percent_of_the_kick": 1.3}, {"kick_eV": 24.8, "outcome": "no damage: the crystal healed", "farthest_move_of_the_struck_atom_Å": 1.18, "most_kinetic_energy_of_another_atom_eV": 14.2, "fs": 83, "steps": 50, "drift_in_energy_as_percent_of_the_kick": 1.1}, {"kick_eV": 29.7, "outcome": "no damage: the crystal healed", "farthest_move_of_the_struck_atom_Å": 1.13, "most_kinetic_energy_of_another_atom_eV": 17.3, "fs": 82, "steps": 58, "drift_in_energy_as_percent_of_the_kick": 0.8}, {"kick_eV": 35.7, "outcome": "no damage: the crystal healed", "farthest_move_of_the_struck_atom_Å": 1.25, "most_kinetic_energy_of_another_atom_eV": 21.2, "fs": 87, "steps": 64, "drift_in_energy_as_percent_of_the_kick": 0.4}, {"kick_eV": 42.8, "outcome": "no damage: the crystal healed", "farthest_move_of_the_struck_atom_Å": 1.7, "most_kinetic_energy_of_another_atom_eV": 26.0, "fs": 106, "steps": 78, "drift_in_energy_as_percent_of_the_kick": 0.6}, {"kick_eV": 46.9, "outcome": "no damage: the crystal healed", "farthest_move_of_the_struck_atom_Å": 2.0, "most_kinetic_energy_of_another_atom_eV": 28.5, "fs": 108, "steps": 82, "drift_in_energy_as_percent_of_the_kick": 0.6}, {"kick_eV": 51.4, "outcome": "damage (empty sites: 1 N; atoms between sites or sharing one: 2 N)", "farthest_move_of_the_struck_atom_Å": 3.06, "most_kinetic_energy_of_another_atom_eV": 31.5, "stored_energy_eV": 9.56, "fs": 409, "steps": 193, "drift_in_energy_as_percent_of_the_kick": 0.4}], "course_of_the_weakest_damaging_kick_in_r²SCAN": {"kick_eV": 51.4, "columns": ["fs", "the struck atom's distance from its site, Å", "its kinetic energy, eV", "the cell's potential energy, eV"], "rows": [[2.54, 0.66, 40.42, 10.68], [3.41, 0.85, 27.12, 22.75], [5.44, 1.08, 5.2, 27.73], [8.32, 1.08, 11.68, 7.61], [12.07, 1.12, 10.9, 12.06], [17.76, 1.36, 6.62, 28.22], [25.98, 1.8, 3.65, 30.72], [38.71, 2.21, 1.02, 30.68], [60.47, 2.6, 0.09, 36.16], [87.43, 2.76, 0.18, 28.6], [129.59, 2.86, 0.35, 26.07], [196.27, 2.87, 0.22, 24.36], [294.3, 2.79, 0.23, 20.47]], "highest_potential_energy": {"eV": 37.26, "as_percent_of_the_kick": 72, "fs": 51.9, "the_struck_atom's_distance_from_its_site_Å": 2.49}, "most_kinetic_energy_of_another_atom": {"element": "Al", "eV": 31.54, "fs": 8.3}, "closest_approaches_Å": {"Al–Al": 1.8, "Al–N": 1.02, "N–N": 1.33}, "error_of_the_PAW_files_for_two_free_atoms_that_close_as_percent_of_the_kick": {"Al–Al": 0.0, "Al–N": 0.8, "N–N": 0.1}}, "what_it_leaves_in_r²SCAN": {"kick_eV": 51.4, "the_struck_atom_ends": "sharing a site of N with an atom of N, 3.0 Å from its start", "empty_sites": [{"element": "N", "from_the_struck_atom's_site_Å": 0.0}], "atoms_out_of_place": 2, "those_atoms": [{"atom": "the struck N (number 2)", "moved_Å": 2.96, "nearest_site": "N", "from_that_site_Å": 0.75, "from_the_nearest_empty_site_or_its_periodic_image_Å": 2.96, "shares_that_site_with_number": 98, "neighbours_Å": [["N", 1.5], ["Al", 1.75], ["Al", 1.89], ["Al", 1.95]]}, {"atom": "another N (number 98)", "moved_Å": 0.84, "nearest_site": "N", "from_that_site_Å": 0.84, "from_the_nearest_empty_site_or_its_periodic_image_Å": 3.77, "shares_that_site_with_number": 2, "neighbours_Å": [["N", 1.5], ["Al", 1.77], ["Al", 1.86], ["Al", 1.91]]}], "atoms_that_took_a_like_atom's_site": 0, "stored_energy_eV": 9.56, "stored_as_percent_of_the_kick": 19}, "energies_by_method": {"about": "Single points in VASP, without spin, on the r²SCAN structures from the kick of 51.4 eV, each less the perfect cell's energy in the same method. They show how far the methods agree on the energies behind the threshold, and aren't thresholds themselves.", "potential_energy_of_its_highest_frame": {"r²SCAN": {"eV": 37.26}, "PBEsol": {"eV": 34.89, "percent_over_r²SCAN": -6.4}, "RPBE": {"eV": 36.05, "percent_over_r²SCAN": -3.3}, "HSE06": {"eV": 36.83, "percent_over_r²SCAN": -1.2}, "with_other_settings": {"r²SCAN on four k-points": {"eV": 37.27, "percent_over_r²SCAN": 0.0}, "r²SCAN at 900 eV, with the PAW files Al_GW, N_h_GW": {"eV": 37.34, "percent_over_r²SCAN": 0.2}}, "the_methods_agree_on_its_sign": true}, "energy_stored_in_the_relaxed_damage": {"r²SCAN": {"eV": 9.56}, "PBEsol": {"eV": 8.78, "percent_over_r²SCAN": -8.2}, "RPBE": {"eV": 9.12, "percent_over_r²SCAN": -4.6}, "HSE06": {"eV": 9.31, "percent_over_r²SCAN": -2.5}, "with_other_settings": {"r²SCAN on four k-points": {"eV": 9.58, "percent_over_r²SCAN": 0.3}, "r²SCAN at 900 eV, with the PAW files Al_GW, N_h_GW": {"eV": 9.59, "percent_over_r²SCAN": 0.3}}, "the_methods_agree_on_its_sign": true}, "spin": "In r²SCAN, a start from parallel moments on the atoms around the damage finds no lower state with spin."}, "projectiles_from_r²SCAN's_threshold_for_any_damage": {"about": "The least energy with which each could hand a free atom of this element 49.1 eV, in one head-on collision. These aren't a real ion's thresholds: it loses energy on its way in and pushes on several atoms at once, but in a compound can hand on more by way of another element's atom.", "ions_eV": {"H": 196.0, "He": 71.0, "B": 49.9, "F": 50.2, "Ar": 63.9, "As": 92.5, "Xe": 141.0}, "electron_keV": 252.0}, "structures": {"about": "Lengths are in Å, positions are Cartesian, and atoms are counted from 0.", "primitive_cell": {"symbols": ["Al", "Al", "N", "N"], "cell": [[3.1032, 0.0, 0.0], [-1.5516, 2.6875, 0.0], [0.0, 0.0, 4.9755]], "positions": [[0.0, 1.7916, 4.9638], [1.5516, 0.8958, 2.4761], [0.0, 1.7916, 1.8864], [1.5516, 0.8958, 4.3742]]}, "struck_atom_of_the_primitive_cell": 2, "supercell_in_primitive_vectors": [[3, 3, -2], [-3, -3, -2], [1, 5, 0]], "struck_atom_of_the_supercell": {"number": 2, "starts_at": [-3.103, -3.583, -8.065]}, "supercell_after_the_kick_of_51.4_eV": {"symbols": ["Al", "Al", "N", "N", "Al", "Al", "N", "N", "Al", "Al", "N", "N", "Al", "Al", "N", "N", "Al", "Al", "N", "N", "Al", "Al", "N", "N", "Al", "Al", "N", "N", "Al", "Al", "N", "N", "Al", "Al", "N", "N", "Al", "Al", "N", "N", "Al", "Al", "N", "N", "Al", "Al", "N", "N", "Al", "Al", "N", "N", "Al", "Al", "N", "N", "Al", "Al", "N", "N", "Al", "Al", "N", "N", "Al", "Al", "N", "N", "Al", "Al", "N", "N", "Al", "Al", "N", "N", "Al", "Al", "N", "N", "Al", "Al", "N", "N", "Al", "Al", "N", "N", "Al", "Al", "N", "N", "Al", "Al", "N", "N", "Al", "Al", "N", "N", "Al", "Al", "N", "N", "Al", "Al", "N", "N", "Al", "Al", "N", "N", "Al", "Al", "N", "N", "Al", "Al", "N", "N", "Al", "Al", "N", "N", "Al", "Al", "N", "N", "Al", "Al", "N", "N", "Al", "Al", "N", "N", "Al", "Al", "N", "N", "Al", "Al", "N", "N", "Al", "Al", "N", "N", "Al", "Al", "N", "N", "Al", "Al", "N", "N", "Al", "Al", "N", "N", "Al", "Al", "N", "N", "Al", "Al", "N", "N", "Al", "Al", "N", "N", "Al", "Al", "N", "N", "Al", "Al", "N", "N", "Al", "Al", "N", "N", "Al", "Al", "N", "N", "Al", "Al", "N", "N"], "cell": [[4.6548, 8.0624, -9.9511], [-4.6548, -8.0624, -9.9511], [-4.6548, 13.4373, 0.0]], "positions": [[-3.13, -3.58, -4.96], [-1.73, -4.66, -7.39], [-0.23, -4.28, -8.21], [-1.6, -4.49, -5.54], [-4.67, -0.89, -4.98], [-3.09, -1.75, -7.46], [-4.64, -0.91, -8.07], [-3.11, -1.8, -5.58], [-6.21, 1.79, -4.99], [-4.65, 0.9, -7.48], [-6.2, 1.78, -8.07], [-4.65, 0.89, -5.58], [-7.76, 4.46, -4.98], [-6.2, 3.58, -7.48], [-7.78, 4.43, -8.07], [-6.21, 3.58, -5.58], [-1.53, -0.9, -9.97], [0.0, -1.79, -12.46], [-1.56, -0.89, -13.05], [-0.02, -1.78, -10.6], [-1.56, -0.88, -4.97], [0.08, -1.56, -7.41], [-1.55, -0.88, -8.06], [-0.01, -1.76, -5.55], [-1.55, -0.9, -0.01], [0.0, -1.79, -2.51], [-1.56, -0.89, -3.08], [0.0, -1.79, -0.61], [-3.11, 1.8, -9.97], [-1.55, 0.9, -12.45], [-3.1, 1.8, -13.03], [-1.55, 0.9, -10.55], [-3.11, 1.8, -4.99], [-1.56, 0.93, -7.47], [-3.11, 1.8, -8.07], [-1.56, 0.9, -5.58], [-3.1, 1.79, -0.01], [-1.56, 0.9, -2.5], [-3.1, 1.79, -3.09], [-1.55, 0.89, -0.6], [-4.66, 4.48, -4.99], [-3.1, 3.6, -7.48], [-4.66, 4.48, -8.06], [-3.1, 3.59, -5.58], [-4.66, 4.48, -0.01], [-3.11, 3.58, -2.5], [-4.66, 4.48, -3.09], [-3.1, 3.58, -0.6], [-6.22, 7.14, -4.97], [-4.65, 6.3, -7.49], [-6.3, 7.04, -8.06], [-4.66, 6.28, -5.58], [0.01, 1.79, -9.96], [1.55, 0.89, -12.44], [0.0, 1.79, -13.04], [1.55, 0.9, -10.55], [0.0, 1.8, -4.98], [1.6, 0.98, -7.46], [0.0, 1.8, -8.06], [1.56, 0.92, -5.56], [0.01, 1.78, -0.02], [1.56, 0.9, -2.5], [0.0, 1.79, -3.09], [1.55, 0.89, -0.61], [0.0, 1.78, 4.98], [1.5, 0.81, 2.49], [0.0, 1.78, 1.88], [1.53, 0.88, 4.38], [-1.55, 4.48, -9.96], [-0.01, 3.58, -12.44], [-1.55, 4.48, -13.04], [0.0, 3.58, -10.55], [-1.55, 4.48, -4.98], [0.01, 3.59, -7.47], [-1.54, 4.47, -8.06], [0.0, 3.59, -5.57], [-1.56, 4.48, -0.02], [-0.01, 3.58, -2.51], [-1.56, 4.48, -3.08], [-0.01, 3.58, -0.59], [-3.1, 7.17, -9.95], [-1.55, 6.27, -12.45], [-3.1, 7.16, -13.05], [-1.54, 6.27, -10.56], [-3.11, 7.17, -5.0], [-1.52, 6.25, -7.47], [-3.04, 7.12, -8.06], [-1.54, 6.27, -5.57], [-3.11, 7.17, -0.02], [-1.56, 6.27, -2.51], [-3.11, 7.17, -3.1], [-1.55, 6.27, -0.6], [-4.62, 9.85, -9.94], [-3.09, 8.95, -12.45], [-4.65, 9.85, -13.05], [-3.07, 8.94, -10.58], [-4.66, 9.86, -5.02], [-3.07, 8.96, -7.51], [-4.03, 10.39, -8.2], [-3.11, 8.96, -5.59], [-4.65, 9.85, -0.02], [-3.11, 8.96, -2.51], [-4.66, 9.86, -3.11], [-3.1, 8.96, -0.61], [1.55, 4.48, -9.96], [3.1, 3.58, -12.46], [1.54, 4.48, -13.03], [3.1, 3.59, -10.56], [1.55, 4.48, -4.99], [3.12, 3.6, -7.47], [1.56, 4.48, -8.06], [3.11, 3.59, -5.57], [1.56, 4.47, -0.15], [3.11, 3.58, -2.53], [1.54, 4.48, -3.09], [3.08, 3.58, -0.66], [0.0, 7.17, -9.96], [1.54, 6.27, -12.44], [0.0, 7.17, -13.05], [1.55, 6.27, -10.55], [0.0, 7.16, -4.98], [1.56, 6.26, -7.47], [0.03, 7.15, -8.06], [1.56, 6.27, -5.58], [-0.01, 7.17, -0.02], [1.55, 6.28, -2.51], [0.0, 7.17, -3.08], [1.55, 6.27, -0.59], [-1.55, 9.85, -9.94], [0.0, 8.96, -12.45], [-1.55, 9.85, -13.05], [0.01, 8.95, -10.56], [-1.55, 9.85, -5.0], [0.05, 8.94, -7.46], [-1.43, 9.83, -8.06], [0.01, 8.95, -5.56], [-1.55, 9.86, -0.02], [0.0, 8.96, -2.5], [-1.55, 9.85, -3.1], [0.0, 8.96, -0.6], [-3.12, 12.53, -9.94], [-1.56, 11.64, -12.44], [-3.1, 12.54, -13.04], [-1.56, 11.64, -10.54], [-3.09, 12.56, -4.98], [-1.56, 11.63, -7.49], [-3.02, 12.69, -8.06], [-1.55, 11.65, -5.58], [-3.1, 12.54, -0.02], [-1.55, 11.65, -2.5], [-3.1, 12.54, -3.09], [-1.55, 11.65, -0.6], [3.1, 7.16, -4.99], [4.65, 6.25, -7.47], [3.11, 7.16, -8.07], [4.65, 6.27, -5.58], [1.55, 9.85, -4.98], [3.1, 8.95, -7.47], [1.59, 9.85, -8.06], [3.1, 8.96, -5.58], [0.0, 12.54, -4.99], [1.55, 11.64, -7.48], [0.01, 12.54, -8.06], [1.55, 11.64, -5.58], [0.0, 12.55, -0.01], [1.55, 11.65, -2.5], [0.0, 12.54, -3.09], [1.55, 11.65, -0.6], [-1.55, 15.23, -9.97], [0.0, 14.33, -12.45], [-1.56, 15.22, -13.03], [0.0, 14.33, -10.55], [-1.54, 15.23, -4.99], [0.01, 14.33, -7.48], [-1.52, 15.27, -8.07], [0.0, 14.33, -5.58], [-1.55, 15.24, 0.0], [0.0, 14.34, -2.49], [-1.55, 15.22, -3.1], [0.0, 14.34, -0.59], [3.09, 12.54, -4.98], [4.61, 11.61, -7.46], [3.11, 12.54, -8.07], [4.65, 11.64, -5.58], [1.55, 15.23, -4.99], [3.1, 14.33, -7.47], [1.56, 15.23, -8.07], [3.11, 14.33, -5.58], [0.01, 17.91, -4.99], [1.56, 17.02, -7.48], [0.01, 17.91, -8.07], [1.56, 17.02, -5.59]]}}, "run_times": ["r²SCAN relaxation of the crystal's own cell in VASP (4 atoms): 152 s on 16 vCPUs (AMD EPYC).", "r²SCAN relaxation in VASP (192 atoms): 299 s on 32 vCPUs (Intel Xeon).", "a leg of a r²SCAN trajectory in VASP, 16 runs (192 atoms): 293 to 3,761 s each on 32 vCPUs (AMD EPYC, Intel Xeon).", "r²SCAN relaxation after a trajectory, in VASP (192 atoms): 336 s on 32 vCPUs (AMD EPYC).", "single points in VASP (r²SCAN, PBEsol, RPBE), 3 runs (192 atoms): 198 to 404 s each on 32 vCPUs (AMD EPYC).", "single point in VASP (r²SCAN), 7 runs (192 atoms): 137 to 1,364 s each on 32 vCPUs (AMD EPYC, Intel Xeon).", "single points in VASP (r²SCAN, HSE06), 3 runs (192 atoms): 691 to 768 s each on 32 vCPUs (AMD EPYC).", "r²SCAN single point in VASP, with Bader's charges by critic2 (192 atoms): 220 s on 32 vCPUs (AMD EPYC)."]}